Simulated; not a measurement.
{"formula": "As2TeSe2", "space_group": "C2/m", "property": "large polarons", "method": {"name": "r²SCAN+rVV10, by Fröhlich's model and Feynman's solution of it, from the band masses, the Born charges and the vibrations at Γ, with the response to a field in r²SCAN", "program": "dft", "known_error": "In our tests on six simple semiconductors and halides, the electrons' coupling lay within 20% of the value that follows from measurements in five (listed by Devreese, arXiv:cond-mat/0004497) and was half of it in CuCl (whose measured phonon we took from memory), and holes, edges of d or f bands and compounds of Pb, Bi or Po weren't tested."}, "notes": ["Spin–orbit coupling is left out. Where an edge is made of the levels of As or Te or Se, other than s levels, it can change that carrier's mass severalfold, and the other values change with the mass.", "Masses are in electron masses, at the polar phonons' energy from each band edge, and α is the Fröhlich coupling. The model leaves out short-range forces, which can trap a carrier whatever its α.", "Here k is in the reciprocal vectors of the cell that is given.", "The remaining notes are on the crystal's structure and ground state.", "Without spin–orbit coupling, a narrow gap in r²SCAN+rVV10 of a compound of Sb, Te, Hg or Tl can be too wide as well as too narrow."], "caution": "Some of these results are doubtful; see the notes after them.", "values": {"electron_frohlich_coupling": 0.607, "electron_polaron_binding_meV": 10, "electron_polaron_mass_m_e": 0.22, "hole_frohlich_coupling": null, "hole_polaron_binding_meV": null, "hole_polaron_mass_m_e": null, "mean_longitudinal_polar_phonon_meV": 17}, "structure": {"cell": {"a": 14.326, "b": 3.842, "c": 9.509, "beta": 94.85}, "sites": [["As", "4i", 0.1178, 0, 0.4333], ["As", "4i", 0.2952, 0, 0.8632], ["Te", "4i", 0.4737, 0, 0.7212], ["Se", "4i", 0.1373, 0, 0.9653], ["Se", "4i", 0.2662, 0, 0.3298]], "relaxed_in": "r²SCAN+rVV10", "starting_structure": "a calculated one, made by putting other elements into a structure from the Materials Project or the Crystallography Open Database and relaxing it with the learned potential PET-OMat"}, "ground_state": {"method": "r²SCAN+rVV10", "program": "dft", "energy_above_hull_meV_per_atom": 2, "magnetic_order": "none"}, "notes_on_the_results": {"notes": ["ε∞ is 17.59 and ε₀ is 74.0, and 1/ε∞ − 1/ε₀, as a mean over directions, is 0.0394. The longitudinal polar modes that screen most lie between 8 and 25 meV. One mean stands for them only roughly.", "Electrons, at the zone-boundary point k = (1, 0, −0.5): the conductivity mass is 0.19, and α uses ⟨√m⟩² = 0.30. Summed over the polar modes, α is 0.61, and with a mean phonon of 16 meV the length √(ħ/2mω) is 27.6 Å. The polaron is bound by 10.1 meV, and its mass is 0.22. With the band's anisotropy, the coupling adds to the polaron's mass, to first order, as α = 0.94 would in a round band. By direction and band, the masses run from about 0.093 to 7.6 or more, so one mass stands for them only roughly.", "Holes, at a point near k = (0, 0, 0.3): the conductivity mass is 0.32, and α uses ⟨√m⟩² = 0.35. Summed over the polar modes, α is 0.68, and with a mean phonon of 17 meV the length √(ħ/2mω) is 25.4 Å. The polaron is bound by 11.6 meV, and its mass is 0.37. With the band's anisotropy, the coupling adds to the polaron's mass, to first order, as α = 0.81 would in a round band. By direction and band, the masses run from about 0.14 to 0.69 or more, so one mass stands for them only roughly. None of these numbers for the holes counts as a value, since in r²SCAN+rVV10 another valley at a point near k = (0, 0.11, 0), or a flat stretch of the band, lies within 0.05 eV of their edge, and the model leaves that out.", "Each band within 0.12 eV of an edge is calculated out to 0.4 Å⁻¹ from it, and interpolated smoothly between the calculated directions. The conductivity mass is from the carriers' mean squared speed in those bands, by Boltzmann's weights. Their kT is set to two fifths of the phonons' energy, so that a parabolic band's current would be carried at that energy.", "For the coupling and the range of masses, a band is taken as a parabola in each direction, which understates α and the polaron's mass where it flattens further out. Where it doesn't reach the phonons' energy, the parabola is fitted where it comes nearest to that, and is rough. In the coupling, a split-off band counts by its Boltzmann factor at 300 K, or is left out if it's over 0.04 eV away and flat in some direction. A polaron's mass is the conductivity mass times the factor that Feynman's whole solution gives for the ellipsoid that best fits its band.", "With so narrow a calculated gap, ε∞ and a light band's mass can be far off, and the polarons' values with them."]}, "run_times": {"this_property": ["r²SCAN+rVV10 finite-difference Γ-point phonons with their ground state, 2 runs (10 atoms): 4.8 min (108 k-points) and 11 min (432 k-points) on 16 vCPUs (AMD EPYC).", "r²SCAN DFPT permittivity and Born charges with their ground state (10 atoms, 108 k-points, 720-point k-mesh for the field's response in a reduced basis): 5.5 min on 16 vCPUs (AMD EPYC).", "r²SCAN DFPT permittivity and Born charges with their ground state (10 atoms, 432 k-points, 3,360-point k-mesh for the field's response in a reduced basis): 23 min on 32 vCPUs (AMD EPYC).", "r²SCAN+rVV10 single point with band energies, 4 runs (10 atoms, 108 k-points): from 6 s (bands at 30 k-points) to 27 s (bands at 197 k-points) on 16 vCPUs, summing to 51 s.", "r²SCAN+rVV10 single point with band energies, 7 runs (10 atoms, 108 k-points): from 18 s (bands at 1 k-point) to 56 s (bands at 11 k-points) on 4 vCPUs, summing to 3.2 min.", "Together these used 18 vCPU-hours."]}}